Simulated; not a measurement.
{"formula": "VRhSb", "space_group": "F-43m", "property": "relaxed structure and formation energy", "method": {"name": "r²SCAN", "program": "dft", "known_error": "On magnetic metals in our tests, it missed measured formation enthalpies by 0.08 eV per atom and volumes by 2% on average. Its competing phases and elements may have used any of our builds. Put on one zero, their energies agreed within 0.13 meV per atom in nine of ten, but about one magnetic run in fifty ended in another state."}, "notes": ["A learned potential took the relaxation's first steps, and DFT finished it. No distortion of lower symmetry was looked for, except any that an order of spins or orbitals brings, so the crystal may be unstable against one.", "The values with spin–orbit coupling rest on a further run, with no atom moved and the spins started along c. All the others leave it out.", "The hull is built from a list of measured and predicted phases of these elements, in the same method. Most of those were relaxed by a learned potential and then loosely by DFT, which in a few left the potential's cell as it was.", "In our tests the cohesive energies of 22 transition metals missed by 0.4 eV per atom on average, and a compound carries its elements' errors in proportion.", "The states at the Fermi level are averaged over about 0.1 eV.", "The formation energy is relative to bcc V, fcc Rh and rhombohedral Sb.", "The relaxed crystal is itself among the listed phases, one from the Materials Project.", "r²SCAN can give a metal moments that are too large, or that the real one lacks, and can choose the wrong order.", "r²SCAN's large moments on V made several metals' volumes over 5% too large in our tests."], "caution": "Some of these results are doubtful; see the notes after them.", "values": {"formation_energy_eV_per_atom": -0.444, "energy_above_hull_meV_per_atom": 3, "cohesive_energy_eV_per_atom": 4.66, "band_gap_eV": 0.0, "states_at_fermi_level_per_eV_per_atom": 0.59, "unenhanced_sommerfeld_coefficient_mJ_per_K2_per_mol_of_atoms": 1.39, "density_g_per_cm3": 8.2, "volume_Å3_per_atom": 18.61, "magnetic_order": "antiferromagnetic", "kind_of_order_is_decided_in_this_method": true, "net_moment_μB_per_formula_unit": 0.0, "formation_energy_with_spin_orbit_eV_per_atom": -0.44, "band_gap_with_spin_orbit_eV": 0.0, "states_at_fermi_level_with_spin_orbit_per_eV_per_atom": 0.59, "dimensions_of_bonding": 3, "is_polar": false, "nearest_neighbours_Å": {"Rh–Sb": 2.63, "V–Rh": 2.63}, "neighbours": {"V": "4 Rh at 2.63 Å and 6 Sb at 3.03 Å", "Rh": "4 V at 2.63 Å and 4 Sb at 2.63 Å", "Sb": "4 Rh at 2.63 Å and 6 V at 3.03 Å"}, "lowest_mixture_of_other_formulas": [{"formula": "RhSb2", "space_group": "P2_1/c", "share_of_atoms": 0.5, "formation_energy_eV_per_atom": -0.505, "structure_is_from": "the Materials Project"}, {"formula": "V3Rh", "space_group": "Pm-3n", "share_of_atoms": 0.333, "formation_energy_eV_per_atom": -0.365, "structure_is_from": "the Materials Project"}, {"formula": "VRh", "space_group": "Cmmm", "share_of_atoms": 0.167, "formation_energy_eV_per_atom": -0.442, "structure_is_from": "the Materials Project"}], "energy_above_that_mixture_meV_per_atom": 3}, "structure": {"cell": {"a": 6.067}, "sites": [["V", "4a", 0, 0, 0], ["Rh", "4c", 0.25, 0.25, 0.25], ["Sb", "4b", 0.5, 0.5, 0.5]], "relaxed_in": "r²SCAN", "before_relaxation": {"source": "a calculated one from the Open Quantum Materials Database", "space_group": "F-43m", "cell": {"a": 6.069}, "sites": [["V", "4a", 0, 0, 0], ["Rh", "4c", 0.25, 0.25, 0.25], ["Sb", "4b", 0.5, 0.5, 0.5]]}}, "notes_on_the_results": {"notes": ["Learned potentials relaxed some other structures of this formula and put them higher, and DFT didn't calculate them. The nearest is in space group Pnma, and is estimated to lie about 95 meV per atom higher.", "In its magnetic order, a distortion strains the crystal by up to 0.9%, which is averaged out in the structure that is given."]}, "run_times": {"relaxation_and_ground_state": ["The learned potential PET-OMat, first guess at the structure, which DFT may not use (3 atoms): 9 s on 4 vCPUs (AMD EPYC).", "r²SCAN single point, 10 runs: from 5 s (3 atoms, 9×9×9 k-mesh, light settings) to 39 s (12 atoms, 256 k-points, spin-polarised, light settings) on 4 vCPUs (AMD EPYC), summing to 2.4 min.", "r²SCAN relaxation, 2 runs (3 atoms, 9×9×9 k-mesh, spin-polarised, 4 steps): 5 to 11 s each on 4 vCPUs (AMD EPYC).", "r²SCAN relaxation, 4 runs (spin-polarised): from 12 s (3 atoms, 16×16×16 k-mesh, 4 steps) to 26 s (12 atoms, 200 k-points, 4 steps) on 16 vCPUs (AMD EPYC), summing to 64 s.", "r²SCAN single point with band energies (6 atoms, 768 k-points, bands at 193 k-points, spin-polarised): 15 s on 16 vCPUs (AMD EPYC).", "r²SCAN single point with density of states (6 atoms, 245 k-points, 1,960-point k-mesh for the density of states, spin-polarised): 7 s on 16 vCPUs (AMD EPYC).", "r²SCAN+SOC single point with density of states (6 atoms, 245 k-points, 1,960-point k-mesh for the density of states): 21 s on 16 vCPUs (AMD EPYC).", "Together these used 40 vCPU-minutes."]}}